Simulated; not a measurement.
{"formula": "Ca5P3H", "space_group": "P6_3/mcm", "property": "band gap", "method": {"name": "HSE06, without phonons or spin–orbit coupling, but for the values that name the coupling", "program": "dft", "known_error": "In our tests on 150 semiconductors to which it gave 1 to 4 eV, HSE06 missed the measured gap by 0.3 eV on average, and was up to about 1 eV too narrow in ionic ones."}, "notes": ["HSE06's band edges were sought on its k-mesh, at points where the ground state's bands lie at or near their edges, and where its own levels pointed to a narrower gap. So a place that symmetry doesn't fix is usually taken from those bands, and is only rough.", "Coordinates of k are in the reciprocal axes of the conventional cell."], "values": {"band_gap_eV": 1.33, "gap_type": "indirect", "valence_top_at": "Γ", "conduction_bottom_at": "near k = (0.29, 0.29, 0)", "least_direct_gap_eV": 1.41, "least_direct_gap_at": "Γ", "band_gap_with_spin_orbit_eV": 1.33}, "structure": {"cell": {"a": 8.245, "c": 6.555}, "sites": [["Ca", "4d", "1/3", "2/3", 0], ["Ca", "6g", 0.2492, 0, 0.25], ["P", "6g", 0.6094, 0, 0.25], ["H", "2b", 0, 0, 0]], "relaxed_in": "r²SCAN", "starting_structure": "a calculated one from the Materials Project"}, "ground_state": {"method": "r²SCAN", "program": "dft", "energy_above_hull_meV_per_atom": 0, "band_gap_eV": 0.99, "magnetic_order": "none"}, "notes_on_the_results": {"notes": ["Spin–orbit coupling doesn't change the gap in r²SCAN on this structure, and so is taken not to change HSE06's."]}, "run_times": {"this_property": ["HSE06 single point with band energies (18 atoms, 4×4×4 k-mesh, bands at 2 k-points): 33 s on 16 vCPUs (AMD EPYC).", "r²SCAN+SOC single point with band energies (18 atoms, 4×4×4 k-mesh, with a search for the band edges over many further k-points): 12 s on 16 vCPUs (AMD EPYC).", "Together these used 12 vCPU-minutes.", "Of these, the runs added for a study of the band edges with spin–orbit coupling (methods run: r²SCAN+SOC) used 3.2 vCPU-minutes.", "A calculation may also rest on runs that weren't added for it."]}}